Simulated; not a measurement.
{"film": "amorphous Ga–Zn oxide (Ga:Zn = 1:1)", "defect": "one H in an oxygen vacancy", "method": "Plane-wave PAW DFT in VASP 6.6.1, with the potentials In_d, Ga_d_GW, Zn, O and H, at 450 eV, in a periodic amorphous cell of about 72 metal atoms, made self-consistent at the one k-point (¼, ¼, ¼). Each run begins with a rough one in PBEsol, which in a charged cell gives a BRMIX warning, as it starts from neutral atoms. Every run is a single point at a structure that r²SCAN relaxed in our DFT code, in a cell that a learned potential had quenched. A defect's structure is a minimum from a search about one site. It needn't be the lowest there, nor its charge the stable one. The cell has one defect for about 100 O, and a uniform background cancels any charge. Its O are matched to the perfect film's by the least movement, which also names any vacant site, and a distance from the defect is from the nearest of that site and its H. r²SCAN and LAK are meta-GGAs, and HSE06 is a screened hybrid. A hyperfine coupling, as ESR or ENDOR sees it, is between the cell's one unpaired electron and a nucleus, with the atoms at rest, scalar relativity and no spin–orbit coupling. It has an isotropic (Fermi contact) part and a dipolar one, and its principal values include both. The core's polarisation is included for O, and left out for the metals. The nuclear g-factors are 5.586 for ¹H, −0.758 for ¹⁷O, 1.231 for ¹¹⁵In, 1.344 for ⁶⁹Ga and 0.350 for ⁶⁷Zn, from PySCF's table. An atom's spin is that within its own sphere, so the atoms' spins add up to less than one, and H's small sphere holds only about 37% of a neutral H atom's. The spread is the share of the atoms over which the spin lies, by the participation ratio of their spins' sizes. The pattern's standard deviation is that in field of all the ESR lines together, resolved splittings included, from the couplings of all the cell's In, Ga and H, taken as those isotopes, over all directions, at a g of 2 and in a much greater field. It isn't one line's width, and where one nucleus gives most of it, ESR may see separate lines. In, Ga and Zn count as bonded to O within 2.65, 2.35 and 2.5 Å, and to H within 2.45, 2.2 and 2.25, and H to O within 1.3.", "film's_making": "The film is modelled by 8 cubic, periodic and stoichiometric cells of 162 atoms, with no surface and no hydrogen of their own. A learned potential cooled each from a melt, at 10 K/ps from 1,900 to 700 K, at no pressure. r²SCAN relaxed the cells to zero pressure, though a cube keeps a shear stress of about 1 GPa, and aged them: it put a vacancy (neutral, and +2) or a proton at each O, or a hydride beside each metal atom, relaxed, undid that and relaxed again, and kept any form that was over 0.04 eV lower with no O–O or metal–metal bond. A wider search can still find lower ones. A sputtered or ALD film isn't made so, and its structure may differ.", "known_errors": "Such a form is almost never the stable one, and many sites have none. Of about 2,100, 99% lay over the mean of the two neighbouring charges in HSE06, and a neutral H atom by 1.7 to 3.2 eV. In eight small radicals in r²SCAN, each element's largest principal values were on average within 3% of those of PySCF with all electrons. In another, whose spin lies in a p orbital of O, r²SCAN's isotropic part there was 50% too large, and HSE06's 4%. At a Zn with spin in its d shell, the core's term that is left out can exceed the isotropic coupling. In six defects' cells in r²SCAN, four k-points moved the largest isotropic coupling by at most 3%, though in three the gap closed, so a larger cell, which wasn't tried, might not hold the electron so. LAK's and HSE06's values are at r²SCAN's structure, and would differ at their own. No second code has repeated a film.", "lab_check": "Against the largest principal values at ten nuclei, of interstitial Zn in ZnSe, H in CaF₂, muonium in MgO and the radicals ZnH, GaO and InO, HSE06's median miss was 5%, with eight within 30%, which passes our bars of 15% and three quarters. r²SCAN's was 5%, and LAK's 6%. But the only Ga and In among them, in GaO and InO, were 46 and 68% too small in HSE06, 30 and 44% in r²SCAN, and 10 and 12% in LAK. We found no measured coupling of a vacancy, or in a film.", "series": "Hyperfine couplings: single H atoms in oxygen vacancies in amorphous Ga–Zn oxide (Ga:Zn = 1:1)", "cell": {"name": "cell 4, site 148", "atoms_with_no_defect": "Ga36 Zn36 O90", "side_Å": 12.64, "film's_density_g/cm³": 5.17}, "charge": "0", "hydrogen_is": "H on metal", "metals_about_the_vacant_site_in_the_perfect_film": "Ga2Zn2", "atoms_within_4_Å_of_the_defect_or_described_below,_by_their_numbers_in_this_cell,_xyz_in_Å": "the vacant site: 0.82 0.87 -0.63; H 161: 0.00 0.00 0.00; Ga 10: -0.67 1.45 0.16; Ga 21: 1.63 0.17 -2.13; Zn 71: 1.50 -0.84 0.73; O 154: 0.63 2.49 1.03; Zn 51: 2.51 1.94 0.58; Zn 57: -1.32 -0.72 1.91; O 108: 1.99 -1.40 -1.08; O 150: 0.53 -1.17 2.30; O 88: -1.89 1.47 -1.21; O 115: -2.43 -1.24 0.35; O 91: -1.63 1.35 1.80; O 145: 3.19 0.13 0.85; O 114: 0.56 -0.35 -3.56; O 138: 3.14 3.10 -0.87; Zn 41: -3.00 -0.13 -1.22; O 98: 2.67 1.32 -3.27; Zn 56: -2.09 -2.56 -0.90; Zn 45: 2.35 3.28 -2.65; O 116: -0.50 -3.03 -2.01; Zn 67: 1.25 -3.26 -1.28; Zn 60: 4.06 -1.12 -0.50; O 81: 0.54 3.77 -3.09; Ga 5: -0.67 -1.72 -3.39; O 105: -2.36 -1.22 -2.82; Zn 65: 1.63 0.79 -4.94; Zn 47: 4.60 1.36 -3.66", "about_this_form": ["A wider search in r²SCAN has since found a lower form at this site and charge."], "electrons": "one more than O²⁻, OH⁻, H⁻ and H₂ need", "spin's_spread": {"r²SCAN": 0.029, "LAK": 0.029, "HSE06": 0.026}, "atom_with_the_most_spin_in_its_sphere": {"r²SCAN": "Ga 21", "LAK": "Ga 21", "HSE06": "Ga 21"}, "nuclei,_which_are_any_H_and_the_atoms_with_the_most_spin_or_contact_density": [{"nucleus": "¹H of atom 161", "neighbours_(and_how_many_O_each_metal_has)": "Ga at 1.61 Å (3 O), Zn at 1.86 Å (3 O); nearest O at 2.63 and 2.66 Å", "spin_in_s,_p_and_d": {"r²SCAN": "0.020 0.001 0.000", "LAK": "0.020 0.001 0.000", "HSE06": "0.018 0.001 0.000"}, "isotropic_coupling_MHz": {"r²SCAN": 82.8, "LAK": 82.1, "HSE06": 71.1}, "principal_values_MHz": {"r²SCAN": [78.4, 79.9, 90.1], "LAK": [77.7, 78.9, 89.8], "HSE06": [66.3, 67.8, 79.3]}}, {"nucleus": "⁶⁹Ga of atom 21", "neighbours": "O at 1.86, 1.92 and 1.93 Å; nearest metal Zn at 2.87 Å", "from_the_defect_Å": 1.84, "in_the_perfect_film": "O at 1.84, 1.85, 1.88 and 1.89 Å; nearest metal Zn at 2.84 Å", "moved_from_there_Å": 0.16, "spin_in_s,_p_and_d": {"r²SCAN": "0.149 0.099 0.008", "LAK": "0.154 0.099 0.007", "HSE06": "0.156 0.101 0.011"}, "isotropic_coupling_MHz": {"r²SCAN": 2957, "LAK": 3082, "HSE06": 3051}, "principal_values_MHz": {"r²SCAN": [2891, 2894, 3085], "LAK": [3012, 3014, 3222], "HSE06": [2982, 2985, 3184]}}, {"nucleus": "¹⁷O of atom 98", "neighbours_(and_how_many_O_each_metal_has)": "Ga at 1.92 Å (3 O), Zn at 1.97 Å (4 O), Zn at 2.04 Å (4 O), Zn at 2.08 Å (4 O)", "from_the_defect_Å": 3.25, "in_the_perfect_film": "Ga at 1.89 Å (4 O), Zn at 2.01 Å (4 O), Zn at 2.05 Å (4 O), Zn at 2.08 Å (4 O)", "moved_from_there_Å": 0.17, "spin_in_s,_p_and_d": {"r²SCAN": "0.011 0.068 0.000", "LAK": "0.011 0.072 0.000", "HSE06": "0.012 0.066 0.000"}, "isotropic_coupling_MHz": {"r²SCAN": -102, "LAK": -100, "HSE06": -103}, "principal_values_MHz": {"r²SCAN": [-89, -89, -130], "LAK": [-87, -87, -127], "HSE06": [-89, -89, -130]}}, {"nucleus": "¹⁷O of atom 108", "neighbours_(and_how_many_O_each_metal_has)": "Ga at 1.93 Å (3 O), Zn at 1.96 Å (3 O), Zn at 2.01 Å (4 O), Zn at 2.18 Å (6 O)", "from_the_defect_Å": 2.59, "in_the_perfect_film": "Ga at 1.88 Å (4 O), Zn at 1.98 Å (4 O), Zn at 1.99 Å (4 O), Zn at 2.19 Å (6 O)", "moved_from_there_Å": 0.08, "spin_in_s,_p_and_d": {"r²SCAN": "0.008 0.059 0.000", "LAK": "0.008 0.062 0.000", "HSE06": "0.008 0.059 0.000"}, "isotropic_coupling_MHz": {"r²SCAN": -72.1, "LAK": -73.3, "HSE06": -74.2}, "principal_values_MHz": {"r²SCAN": [-60.0, -60.6, -95.8], "LAK": [-61.5, -62.0, -96.5], "HSE06": [-61.5, -62.3, -98.7]}}, {"nucleus": "⁶⁹Ga of atom 10", "neighbours": "O at 1.83, 1.88 and 1.90 Å; H at 1.61 Å; nearest metal Zn at 2.86 Å", "from_the_defect_Å": 1.61, "in_the_perfect_film": "O at 1.89, 1.90, 1.94, 1.96 and 2.10 Å; nearest metal Ga at 2.91 Å", "moved_from_there_Å": 0.6, "spin_in_s,_p_and_d": {"r²SCAN": "-0.001 0.008 0.005", "LAK": "-0.002 0.006 0.005", "HSE06": "-0.001 0.008 0.005"}, "isotropic_coupling_MHz": {"r²SCAN": -21.4, "LAK": -33.2, "HSE06": -20.3}, "principal_values_MHz": {"r²SCAN": [-7.1, -27.9, -29.3], "LAK": [-18.4, -40.4, -40.9], "HSE06": [-6.4, -26.2, -28.2]}}, {"nucleus": "⁶⁷Zn of atom 67", "neighbours": "O at 1.91, 1.92, 2.01 and 2.02 Å; nearest metal Ga at 2.94 Å", "from_the_defect_Å": 3.72, "in_the_perfect_film": "O at 1.92, 1.92, 1.98 and 2.02 Å; nearest metal Ga at 2.94 Å", "moved_from_there_Å": 0.03, "spin_in_s,_p_and_d": {"r²SCAN": "0.004 0.003 0.002", "LAK": "0.003 0.003 0.002", "HSE06": "0.003 0.003 0.001"}, "isotropic_coupling_MHz": {"r²SCAN": 16.6, "LAK": 14.5, "HSE06": 14.8}, "principal_values_MHz": {"r²SCAN": [15.5, 16.0, 18.3], "LAK": [13.4, 13.9, 16.2], "HSE06": [13.9, 14.2, 16.5]}}, {"nucleus": "⁶⁷Zn of atom 47", "neighbours": "O at 1.95, 1.97, 1.98 and 2.00 Å; nearest metal Zn at 2.72 Å", "from_the_defect_Å": 4.87, "in_the_perfect_film": "O at 1.95, 1.99, 2.01 and 2.03 Å; nearest metal Zn at 2.69 Å", "moved_from_there_Å": 0.12, "spin_in_s,_p_and_d": {"r²SCAN": "0.004 0.003 0.001", "LAK": "0.004 0.002 0.001", "HSE06": "0.004 0.003 0.001"}, "isotropic_coupling_MHz": {"r²SCAN": 17.9, "LAK": 15.6, "HSE06": 15.3}, "principal_values_MHz": {"r²SCAN": [17.2, 17.4, 19.2], "LAK": [14.8, 15.0, 16.8], "HSE06": [14.6, 14.8, 16.4]}}, {"nucleus": "⁶⁷Zn of atom 65", "neighbours": "O at 1.98, 1.99, 2.04 and 2.07 Å; nearest metal Ga at 2.87 Å", "from_the_defect_Å": 4.38, "in_the_perfect_film": "O at 1.96, 1.99, 2.05 and 2.07 Å; nearest metal Ga at 2.84 Å", "moved_from_there_Å": 0.06, "spin_in_s,_p_and_d": {"r²SCAN": "0.004 0.000 0.001", "LAK": "0.003 0.000 0.001", "HSE06": "0.003 0.000 0.001"}, "isotropic_coupling_MHz": {"r²SCAN": 18.9, "LAK": 15.3, "HSE06": 15.4}, "principal_values_MHz": {"r²SCAN": [18.4, 18.9, 19.2], "LAK": [14.9, 15.4, 15.7], "HSE06": [15.0, 15.5, 15.7]}}], "ESR_pattern's_standard_deviation_mT": {"whole": {"r²SCAN": 118.2, "LAK": 123.2, "HSE06": 121.9}, "without_the_nucleus_that_adds_most": {"r²SCAN": 2.7, "LAK": 2.6, "HSE06": 2.1}}, "run_times": ["r²SCAN single point with spin, and hyperfine couplings, in VASP (162 atoms): 1,259 s on 16 vCPUs (Intel Xeon).", "LAK single point with spin, and hyperfine couplings, in VASP (162 atoms): 1,273 s on 16 vCPUs (AMD EPYC).", "HSE06 single point with spin, and hyperfine couplings, in VASP (162 atoms): 3,372 s on 32 vCPUs (AMD EPYC)."]}